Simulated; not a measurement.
{"formula": "TlInSe2", "space_group": "I4/mcm", "property": "relaxed structure and ground state", "method": {"name": "LDA", "program": "dft", "in_general": "The crystal is relaxed with density functional theory in a plane-wave PAW code, using LDA, the local density approximation, with spin. DFT starts from a learned potential's guess (PET-MAD or PET-OMat) where that lies near the starting structure, and from the starting structure too where the guess goes far. A few collinear magnetic orders are tried wherever a moment survives, and the relaxation keeps the starting symmetry unless such an order lowers it. All this is at 0 K, for perfectly ordered crystals, without zero-point energy, spin–orbit coupling, a Hubbard U or long-range dispersion forces.", "caveats": ["Spin–orbit coupling, which is left out, may narrow or close this gap. In our tests on 202 insulators with thallium, pooled over methods from PBE and r²SCAN to hybrids and G₀W₀, it took 0.15 eV off the gap in the median, and up to 1.0.", "Its PAW files were made for PBE, and in tests two programs' LDA formation energies typically differed by 0.01 eV per atom, and by 0.02 in oxides."]}, "values": {"volume_Å3_per_atom": 25.97, "density_g_per_cm3": 7.63, "formation_energy_eV_per_atom": -0.472, "band_gap_eV": 0.22, "least_direct_gap_eV": 0.22, "magnetic_order": "none"}, "structure": {"cell": {"a": 7.86, "c": 6.725}, "sites": [["Tl", "4a", 0, 0, 0.25], ["In", "4b", 0, 0.5, 0.25], ["Se", "8h", 0.1783, 0.6783, 0]], "relaxed_in": "LDA", "starting_structure": "a measured one from the Crystallography Open Database", "before_relaxation": {"space_group": "I4/mcm", "cell": {"a": 8.064, "c": 6.833}, "sites": [["Tl", "4a", 0, 0, 0.25], ["In", "4b", 0, 0.5, 0.25], ["Se", "8h", 0.174, 0.674, 0]]}}, "measured": ["Measured at an unlisted temperature: a = 8.064 Å and c = 6.833 Å (Banys et al., Materials Letters 9, 269, 1990; COD 1537727). The relaxed volume is 6.5% smaller. In the measured cell, the relaxed fractional coordinates put every atom within 0.05 Å of its measured place."], "notes_on_the_results": {"notes": ["Relaxed TlInSe₂: space group I4/mcm, 8 atoms in the primitive cell, 25.97 Å³ per atom, 7.63 g/cm³", "Neighbours: Tl has 8 Se at 3.34 Å and 2 Tl at 3.36 Å. In has 4 Se at 2.60 Å [InSe₄ tetrahedron, angles 99 to 115°]. Se has 2 In at 2.60 Å (81° apart) and 4 Tl at 3.34 Å. The shortest In–In distance is 3.36 Å and Tl–In 3.93 Å.", "Formation energy: −0.472 eV per atom, from hcp Tl (space group P6_3/mmc), tetragonal In (space group I4/mmm) and trigonal Se (space group P3_121).", "Magnetism: no moments survive from a start with parallel spins.", "Band gap (LDA): 0.22 eV, direct, at the zone-boundary point k = (1, 0, 0). Spin–orbit coupling, which is left out, may narrow or close this gap. In our tests on 202 insulators with thallium, pooled over methods from PBE and r²SCAN to hybrids and G₀W₀, it took 0.15 eV off the gap in the median, and up to 1.0. Here k is in the reciprocal axes of the conventional cell."]}, "run_times": {"this_calculation": ["LDA single point (8 atoms, 45 k-points, spin-polarised): 11 s on 4 vCPUs (Intel Xeon).", "LDA relaxation, 2 runs (8 atoms): 8 s (192 k-points, 2 steps) and 48 s (5×5×5 k-mesh, 7 steps) on 4 vCPUs.", "LDA single point with band energies, 2 runs (8 atoms, 5×5×5 k-mesh): 9 s (bands at 3 k-points) and 22 s (bands at 66 k-points) on 4 vCPUs.", "Together these used 6.5 vCPU-minutes."]}}